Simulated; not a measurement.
{"formula": "Ti7VN8", "space_group": "Fm-3m", "property": "lattice thermal conductivity", "of": {"temperature_K": 600}, "method": {"name": "the phonons' Boltzmann equation with three-phonon, four-phonon and isotope scattering but none by electrons or spins, and wave-like tunnelling between branches, on forces from r²SCAN", "program": "The DFT code, phono3py 4.13 and FourPhonon 1.3, with our own scripts for the force constants", "known_error": "In our test on six metals, against the lattice's part in published calculations that have the electrons' scattering, three came within 15% and three were about 2 to 4 times too high, and four carbides and nitrides that we checked for their high values were 4 to 9 times too high."}, "notes": ["The conductivity is the ordered model's. Scattering by disorder is left out, so the disordered alloy's may be several times lower, above all where it mixes unlike masses.", "The conductivity is a mean over directions, for the perfect lattice as it is at 0 K, whether or not that survives to this temperature.", "The force constants were fitted to the forces in 40 randomly displaced supercells, without the long-range forces of Born charges, which need a gap.", "The forces are those of the ferrimagnetic state that was calculated, at 0 K. Heat that the spins carry is left out, and so is their scattering of phonons. That scattering would lower the lattice's part, above all where the spins are disordered.", "In r²SCAN the crystal has no gap, or one of under 0.1 eV. Heat that electrons carry, which is most of a good metal's, is left out, and so is their scattering of phonons. In our test, InAs, InSb and black phosphorus, whose calculated gaps are under 0.1 eV, came within 13% of their measured conductivities. Cu, TiC and θ-TaN came within 15% of the lattice's part in published calculations that have that scattering, but W was 4 times as high. Al was about 2 to 3.5 times as high as published even without it. TiN, HfN, TaC and NbC, which were checked for their high values, were 4 to 9 times as high as published lattice parts.", "The strongest bonds set the cubic forces' share, which says little of a loosely held atom.", "The carriers' medians are weighted by the heat that each mode carries, and that of the free path needn't be the product of the other two. These medians follow whichever modes still carry the heat, so more scattering can raise them.", "Branches are counted from the lowest at each wavevector.", "The phonons' mesh has 343 wavevectors, and a listed mode's share of the heat is that of all its equivalent wavevectors together. The modes nearest Γ also stand for the longer waves that the mesh misses, so their shares, and those of the lowest frequencies, depend on the mesh. The four-phonon rates are sampled at random, so the lifetime and share of a mode that is scattered mostly that way can be far off.", "Tunnelling between branches is in the conductivity, and is left out of the shares of the heat and of the medians. Tunnelling isn't calculated again for any figure in grains, with one isotope or without four-phonon scattering.", "The grains' walls are taken to scatter every phonon.", "This cell is nearly made up of copies of a smaller one, whose branches it folds together, so tunnelling's share isn't settled. In our test, on structures that a learned potential relaxed and with its forces, practically pure MgO, Si and AlN in cells of 16 to 64 atoms got 11 to 25% less conductivity than in their own cells, and up to 22% of it counted as tunnelling, against under 1%.", "The heat capacity and the diffusivity too are the vibrations' alone.", "The supercells' electrons are smeared by 0.2 eV, which weakens any anomaly that comes from the Fermi surface.", "Wavevectors q are in the reciprocal axes of the conventional cell.", "The remaining notes are on the crystal's structure and ground state.", "r²SCAN can give a metal moments that are too large, or that the real one lacks, and can choose the wrong order."], "caution": "Some of these results are doubtful; see the notes after them.", "values": {"conductivity_W_per_m_K": 22, "isotopically_pure_conductivity_W_per_m_K": 23, "conductivity_in_100_nm_grains_W_per_m_K": 11, "lattice_thermal_diffusivity_mm2_per_s": 5.4, "isochoric_heat_capacity_MJ_per_m3_K": 4.04, "heat_carriers": {"median_free_path_nm": 130, "median_speed_km_per_s": 5.4, "median_lifetime_ps": 16, "percent_of_heat_capacity_that_carries_half_the_heat": 0.58}, "frequency_below_which_heat_is_carried_cm-1": {"50%": 149, "90%": 195}, "percent_of_heat_by_frequency_cm-1": {"0 to 75": 10, "75 to 100": 19, "100 to 125": 5, "125 to 150": 22, "150 to 175": 27, "175 to 200": 9, "200 to 225": 5, "over 225": 3}, "percent_of_heat_by_branch": {"1": 27, "2": 22, "3": 40, "4": 1, "5": 0, "6": 1, "7 to 48": 10}, "modes_that_carry_the_most_heat": [{"branch": 3, "at": "q = (1/7, 1/7, 1/7)", "equivalent_wavevectors": 8, "frequency_cm-1": 92, "speed_km_per_s": 9.4, "lifetime_ps": 29, "percent_of_heat": 14.1}, {"branch": 3, "at": "q = (3/7, 1/7, 1/7)", "equivalent_wavevectors": 24, "frequency_cm-1": 171, "speed_km_per_s": 7.8, "lifetime_ps": 16, "percent_of_heat": 11.4}, {"branch": 3, "at": "q = (2/7, 2/7, 0)", "equivalent_wavevectors": 12, "frequency_cm-1": 149, "speed_km_per_s": 8.7, "lifetime_ps": 17, "percent_of_heat": 8.2}, {"branch": 1, "at": "q = (4/7, 2/7, 0)", "equivalent_wavevectors": 24, "frequency_cm-1": 137, "speed_km_per_s": 4.8, "lifetime_ps": 33, "percent_of_heat": 7.9}, {"branch": 1, "at": "q = (2/7, 2/7, 0)", "equivalent_wavevectors": 12, "frequency_cm-1": 90, "speed_km_per_s": 5.4, "lifetime_ps": 25, "percent_of_heat": 4.6}, {"branch": 3, "at": "q = (2/7, 2/7, 2/7)", "equivalent_wavevectors": 8, "frequency_cm-1": 181, "speed_km_per_s": 8.6, "lifetime_ps": 16, "percent_of_heat": 4.3}, {"branch": 2, "at": "q = (5/7, 3/7, 1/7)", "equivalent_wavevectors": 48, "frequency_cm-1": 174, "speed_km_per_s": 3.9, "lifetime_ps": 14, "percent_of_heat": 4.1}, {"branch": 1, "at": "q = (2/7, 0, 0)", "equivalent_wavevectors": 6, "frequency_cm-1": 64, "speed_km_per_s": 5.5, "lifetime_ps": 35, "percent_of_heat": 4.1}], "heat_capacity_weighted_anharmonic_linewidth_percent_of_frequency": 3.0, "cubic_forces_at_classical_thermal_displacements_percent_of_harmonic": 18, "four_phonon_percent_of_heat_carrying_phonons_scattering": 34, "tunnelling_percent_of_conductivity": null}, "structure": {"cell": {"a": 8.452}, "sites": [["Ti", "4a", 0, 0, 0], ["Ti", "24d", 0, 0.25, 0.25], ["V", "4b", 0.5, 0.5, 0.5], ["N", "8c", 0.25, 0.25, 0.25], ["N", "24e", 0.249, 0, 0]], "relaxed_in": "r²SCAN", "starting_structure": "an ordered model of a disordered alloy, made by putting other elements into a structure from the Materials Project or the Crystallography Open Database and relaxing it with the learned potential PET-OMat"}, "ground_state": {"method": "r²SCAN", "program": "dft", "energy_above_hull_meV_per_atom": 5, "magnetic_order": "ferrimagnetic"}, "notes_on_the_results": {"notes": ["Its phonons live so long that scattering by electrons, which is left out, may well dominate. So the conductivity may be several times too high, and fall too fast with temperature.", "The conductivity would be 79% higher without four-phonon scattering, and 1% higher in the relaxation-time approximation. The rise without four-phonon scattering is more than those collisions' share suggests, partly since it rests on modes with little other scattering, which are sampled coarsely.", "Our own correction for the longest sound waves, which phono3py's mesh samples poorly, gives 14% of the conductivity.", "A separate calculation of its harmonic spectrum, by frozen waves, found no imaginary mode at its own wavevectors."]}, "run_times": {"this_property": ["Drawing of randomly displaced supercells: 1 s on 4 vCPUs (AMD EPYC).", "r²SCAN single point, 44 runs (spin-polarised): from 36 s (48 atoms, 36 k-points) to 3.8 min (80 atoms, 72 k-points) on 16 vCPUs, summing to 58 min.", "phono3py and FourPhonon, phonon Boltzmann transport with three-phonon scattering and randomly sampled four-phonon processes, after a fit of force constants to given forces (16 atoms, 343 three-phonon q-points): 53 s on 16 vCPUs (AMD EPYC).", "Together these used 16 vCPU-hours."]}}